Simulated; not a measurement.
{"formula": "CoU2F10·8H2O", "space_group": "P2_1/c", "property": "electric field gradients and quadrupole couplings", "method": {"name": "r²SCAN+U+rVV10 (U = 2.3 eV on Co)", "program": "dft", "known_error": "In our tests on 74 crystals, none a known magnet or with a U, 83 quadrupole couplings lay typically 10% from the measured ones, but small ones can be far off, and in four salts with nearly degenerate d orbitals Fe's Mössbauer splittings were mostly 1.6 to 3 times too large."}, "notes": ["The gradients are for atoms at rest. Vzz is the tensor's principal value of largest size. A coupling is the size of eQVzz/h, for the isotope's tabulated quadrupole moment Q (Stone, IAEA, INDC(NDS)-0833, 2021). A site's number counts its element's sites in the structure's order.", "Spin–orbit coupling is left out, which can move the gradients at and beside U. In our tests it moved some heavy elements' by next to nothing, and Bi's in Bi₂Se₃ by over half.", "The gradients are those of the magnetic state, whose order, uneven filling of the orbitals or slight distortion can give a site a gradient or an asymmetry that the structure's symmetry forbids. Where it makes a site's atoms differ, the largest is given. An NQR line leaves out the hyperfine field of that order, which would split it.", "Our tests had no ²H. Where water or a CH₃, NH₃ or NH₄ group turns, a measured coupling is an average, and can be far smaller.", "The remaining notes are on the crystal's structure and ground state.", "A partly filled 5f shell has several states in r²SCAN, and a calculation can end in one that is up to 0.1 eV per atom above the lowest, with another gap and another ranking of the magnetic orders.", "The ground state's moments on uranium are the spins alone, without the orbital moments that spin–orbit coupling brings. The real moments on uranium, and their order, may be quite different, or they may vanish.", "r²SCAN puts the filled 5f levels of uranium too high and the empty ones too low, so the real gap may be much wider than r²SCAN's, as it was by 1.5 to 2 eV in our tests of three dioxides.", "With spin–orbit coupling a gap in r²SCAN+U+rVV10 is usually too narrow, so it needn't be nearer the real one than the gap without.", "r²SCAN+U+rVV10 can choose the wrong magnetic order, or give one to a crystal that really has none."], "caution": "Some of these results are doubtful; see the notes after them.", "values": {"sites": {"Co": {"Vzz_1e21_V_per_m2": 10.5, "asymmetry": 0.31, "Vzz_axis": "at 57° to its shortest bond (to O)", "isotope": "59Co", "quadrupole_coupling_size_MHz": 107, "highest_NQR_line_MHz": 22.6}, "U": {"Vzz_1e21_V_per_m2": null}, "O1": {"Vzz_1e21_V_per_m2": -14.8, "asymmetry": 0.62, "isotope": "17O", "quadrupole_coupling_size_MHz": 9.18, "highest_NQR_line_MHz": 2.59}, "O2": {"Vzz_1e21_V_per_m2": -10.6, "asymmetry": 0.92, "isotope": "17O", "quadrupole_coupling_size_MHz": 6.59, "highest_NQR_line_MHz": 1.76}, "O3": {"Vzz_1e21_V_per_m2": -14.5, "asymmetry": 0.67, "isotope": "17O", "quadrupole_coupling_size_MHz": 8.99, "highest_NQR_line_MHz": 2.51}, "O4": {"Vzz_1e21_V_per_m2": -12.6, "asymmetry": 0.86, "isotope": "17O", "quadrupole_coupling_size_MHz": 7.82, "highest_NQR_line_MHz": 2.12}, "H1": {"Vzz_1e21_V_per_m2": 3.3, "asymmetry": 0.15, "isotope": "2H", "quadrupole_coupling_size_MHz": 0.228, "highest_NQR_line_MHz": 0.179}, "H2": {"Vzz_1e21_V_per_m2": 3.57, "asymmetry": 0.14, "isotope": "2H", "quadrupole_coupling_size_MHz": 0.246, "highest_NQR_line_MHz": 0.193}, "H3": {"Vzz_1e21_V_per_m2": 2.78, "asymmetry": 0.09, "isotope": "2H", "quadrupole_coupling_size_MHz": 0.192, "highest_NQR_line_MHz": 0.148}, "H4": {"Vzz_1e21_V_per_m2": 3.36, "asymmetry": 0.08, "isotope": "2H", "quadrupole_coupling_size_MHz": 0.232, "highest_NQR_line_MHz": 0.179}, "H5": {"Vzz_1e21_V_per_m2": 3.52, "asymmetry": 0.13, "isotope": "2H", "quadrupole_coupling_size_MHz": 0.243, "highest_NQR_line_MHz": 0.19}, "H6": {"Vzz_1e21_V_per_m2": 3.73, "asymmetry": 0.13, "isotope": "2H", "quadrupole_coupling_size_MHz": 0.258, "highest_NQR_line_MHz": 0.202}, "H7": {"Vzz_1e21_V_per_m2": 3.83, "asymmetry": 0.1, "isotope": "2H", "quadrupole_coupling_size_MHz": 0.265, "highest_NQR_line_MHz": 0.205}, "H8": {"Vzz_1e21_V_per_m2": 3.61, "asymmetry": 0.11, "isotope": "2H", "quadrupole_coupling_size_MHz": 0.249, "highest_NQR_line_MHz": 0.194}, "F1": {"Vzz_1e21_V_per_m2": -3.02, "asymmetry": 0.77}, "F2": {"Vzz_1e21_V_per_m2": -5.35, "asymmetry": 0.31}, "F3": {"Vzz_1e21_V_per_m2": -4.19, "asymmetry": 0.61}, "F4": {"Vzz_1e21_V_per_m2": -5.04, "asymmetry": 0.48}, "F5": {"Vzz_1e21_V_per_m2": 6.85, "asymmetry": 0.21}}}, "structure": {"cell": {"a": 10.943, "b": 6.993, "c": 8.783, "beta": 94.53}, "sites": [["Co", "2a", 0, 0, 0], ["U", "4e", 0.4532, 0.1554, 0.8234], ["O", "4e", 0.0258, 0.2193, 0.4304], ["O", "4e", 0.1054, 0.6212, 0.3317], ["O", "4e", 0.165, 0.0221, 0.1333], ["O", "4e", 0.2125, 0.5668, 0.9602], ["H", "4e", 0.0225, 0.6746, 0.1617], ["H", "4e", 0.0975, 0.1364, 0.4465], ["H", "4e", 0.1464, 0.7382, 0.3759], ["H", "4e", 0.1691, 0.5271, 0.3129], ["H", "4e", 0.1866, 0.1417, 0.1864], ["H", "4e", 0.2402, -0.0175, 0.0899], ["H", "4e", 0.2582, 0.5929, 0.0576], ["H", "4e", 0.2772, 0.5368, 0.8936], ["F", "4e", 0.2521, 0.1666, 0.7864], ["F", "4e", 0.3847, 0.5651, 0.4979], ["F", "4e", 0.3848, 0.64, 0.2028], ["F", "4e", 0.3969, 0.0232, 0.2875], ["F", "4e", 0.4307, 0.2067, 0.5624]], "relaxed_in": "r²SCAN+U+rVV10 (U = 2.3 eV on Co)", "starting_structure": "a measured one from the Crystallography Open Database"}, "ground_state": {"method": "r²SCAN+U+rVV10", "program": "dft", "energy_above_hull_meV_per_atom": 0, "magnetic_order": "ferrimagnetic", "kind_of_order_is_decided_in_this_method": false}, "notes_on_the_results": {"notes": ["In 10²¹ V/m², Vzz comes out as +13.4 (asymmetry 0.66) at U. That isn't given as a value, since the f shell may be partly filled, and this calculation can't be relied on for which of its orbitals are filled.", "By Löwdin's projections, Co's d orbitals hold 7.21 electrons, and dxy + dx²−y² − (dxz + dyz)/2 − dz² is +0.34, with z along the axis of Vzz. These counts move charge from anions to cations, so they compare only between sites with like neighbours, and to about 0.03 electron. A positive imbalance makes Vzz more positive, but uneven p orbitals, which aren't counted, often outweigh it.", "Where the asymmetry is near 1, Vzz's sign and axis say little.", "The remaining notes are on the crystal's structure and ground state.", "The magnetic order is undecided, since the lowest states are too close to rank with confidence.", "An earlier run with moments ended about 22 meV per atom below the ground state that is given, in a state of the electrons that the final runs didn't find again. So the crystal's energy is probably too high by about that, and the differences between its magnetic orders are in doubt.", "The electrons with a U may settle in several states, and this is the lowest that a search found in this cell.", "The ground state's band edges weren't searched for again with spin–orbit coupling, so its gap with that may be too wide."]}, "run_times": {"this_property": ["r²SCAN+U+rVV10 single point with electric field gradients (74 atoms, 72 k-points, spin-polarised): 10 min on 16 vCPUs (AMD EPYC).", "r²SCAN+U+rVV10 single point (74 atoms, 72 k-points, spin-polarised): 9.6 min on 16 vCPUs (AMD EPYC).", "Together these used 5.3 vCPU-hours."]}}